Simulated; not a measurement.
{"formula": "BaNiPdSb2", "space_group": "I-4m2", "property": "electric field gradients and quadrupole couplings", "method": {"name": "r²SCAN", "program": "our DFT code", "known_error": "In our tests on 74 crystals, 83 quadrupole couplings of various elements lay typically 10% from the measured ones, and within 25% four times in five, though small ones can be far off."}, "notes": ["The gradients are for atoms at rest. Vzz is the tensor's principal value of largest size. A coupling is the size of eQVzz/h, for the isotope's tabulated quadrupole moment Q (Stone, IAEA, INDC(NDS)-0833, 2021).", "Spin–orbit coupling is left out, which can move the gradients at and beside Sb. In our tests it moved some heavy elements' by next to nothing, and Bi's in Bi₂Se₃ by over half.", "The gradient at Pd is what is left of large parts that cancel. In our repeats of gradients over 0.3 × 10²¹ V/m² that passed our other checks, our DFT code's and VASP's sizes differed by over a quarter at 3 of 36 sites of Pd and 12 of 55 of Pt.", "The gradient at Ni is less sure than the known error says. In our repeats of gradients over 0.3 × 10²¹ V/m² that passed our other checks, our DFT code's and VASP's sizes differed by over a quarter at 17 of 48 sites of Ni and 12 of 44 of Ir, against 4% of all others."], "caution": "Some of these results are doubtful; see the notes after them.", "structure": {"cell": {"a": 4.647, "c": 11.127}, "sites": [["Ba", "2a", 0, 0, 0], ["Ni", "2c", 0, 0.5, 0.25], ["Pd", "2d", 0, 0.5, 0.75], ["Sb", "4e", 0, 0, 0.3591]], "relaxed_in": "r²SCAN", "starting_structure": "a calculated one from the Alexandria database"}, "values": {"sites": {"Ba": {"Vzz_1e21_V_per_m2": -2.44, "asymmetry": 0.0, "isotope": "137Ba", "quadrupole_coupling_size_MHz": 13.9, "highest_NQR_line_MHz": 6.97}, "Ni": {"Vzz_1e21_V_per_m2": 0.31, "asymmetry": 0.0, "isotope": "61Ni", "quadrupole_coupling_size_MHz": 1.22, "highest_NQR_line_MHz": 0.61}, "Pd": {"Vzz_1e21_V_per_m2": 1.63, "asymmetry": 0.0, "isotope": "105Pd", "quadrupole_coupling_size_MHz": 26.1, "highest_NQR_line_MHz": 7.82}, "Sb": {"Vzz_1e21_V_per_m2": 21.4, "asymmetry": 0.15, "Vzz_axis": "along c", "isotope": "121Sb", "quadrupole_coupling_size_MHz": 281, "highest_NQR_line_MHz": 84.1}}}, "ground_state": {"method": "r²SCAN", "program": "our DFT code", "energy_above_hull_meV_per_atom": 44, "magnetic_order": "none"}, "notes_on_the_results": {"notes": ["By Löwdin's projections, Sb's p orbital along the axis of Vzz holds 1.04 electrons, and the two across it 1.26 each on average. These counts move charge from anions to cations, so they compare only between sites with like neighbours, and to about 0.03 electron. In our tests such counts followed large changes of a gradient, but not always those of about 10%.", "At Ba, Ni and Pd, a coarser mesh of k-points may change the gradient by up to a quarter, or by 0.04 × 10²¹ V/m² where it is small."]}, "run_times": {"this_property": ["Our DFT code, r²SCAN single point with electric field gradients (5 atoms, 3,888 k-points): 21 s on 16 vCPUs (AMD EPYC).", "Our DFT code, r²SCAN single point with electric field gradients (5 atoms, 1,600 k-points): 28 s on 4 vCPUs (AMD EPYC).", "Our DFT code, r²SCAN single point (5 atoms, 864 k-points): 30 s on 4 vCPUs (AMD EPYC).", "Together these used 9.5 vCPU-minutes."]}}